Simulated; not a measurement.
{"formula": "Cs3Dy2YTe6", "space_group": "C2/m", "property": "effective masses", "method": {"name": "r²SCAN+rVV10 without spin–orbit coupling or phonons, as the bare bands' conductivity masses, averaged over each edge's carriers at 300 K", "program": "Our DFT code and BoltzTraP2 26.3.1", "known_error": "We have no test with 4f electrons in the core, and in our tests against HSE06 with spin–orbit coupling, r²SCAN's mean masses were 8% off for the electrons of 12 semiconductors and 13% off for the holes of nine, which were mostly too light."}, "notes": ["A carrier's mass is the harmonic mean over directions.", "The distance to the next band is the least at one k-point, among the states within 0.1 eV of the edge.", "Spin–orbit coupling on its heavy atoms can change the masses markedly.", "Real 4f levels, which are left out, can lie within the gap, and then take the place of a band edge.", "Spin–orbit coupling splits a degenerate valence top, and can make the holes' density-of-states mass lighter.", "Coordinates of k are in the reciprocal axes of the conventional cell.", "The remaining notes are on the crystal's structure and ground state.", "Dy is calculated as trivalent, with its 4f electrons held in the core, so their moment and levels are left out. Its PAW file is pslibrary's, regenerated with an added f projector that was set by agreement with VASP.", "The gap in r²SCAN+rVV10 is typically 20 to 30% too narrow, by our tests.", "With spin–orbit coupling a gap in r²SCAN+rVV10 is usually too narrow, so it needn't be nearer the real one than the gap without.", "The ground state's values with spin–orbit coupling are our DFT code's without it, plus the changes that VASP finds in r²SCAN, since our DFT code can't add it with our PAW files that hold 4f electrons in the core."], "caution": "The crystal's structure or ground state is in some doubt; see the notes after the results.", "values": {"electron_mass_mₑ": 0.45, "electron_masses_by_direction_mₑ": {"along b": 0.41, "along a": 0.41, "normal to the ab plane": 0.59}, "electron_density_of_states_mass_mₑ": 1.2, "effective_density_of_conduction_states_at_300_K_per_cm3": 3.3e+19, "conduction_bottom_at": "zone-boundary point k = (0.5, 0.5, −0.5)", "distance_to_the_next_conduction_band_eV": 0.29, "hole_mass_mₑ": 0.53, "hole_masses_by_direction_mₑ": {"along b": 0.38, "along a": 0.38, "normal to the ab plane": 2.7}, "hole_density_of_states_mass_mₑ": 1.1, "effective_density_of_valence_states_at_300_K_per_cm3": 2.9e+19, "valence_top_at": "Γ", "distance_to_the_next_valence_band_eV": 0.0}, "structure": {"cell": {"a": 7.784, "b": 13.482, "c": 9.227, "beta": 106.33}, "sites": [["Cs", "2a", 0, 0, 0], ["Cs", "4g", 0, 0.3335, 0], ["Dy", "4h", 0, 0.1667, 0.5], ["Y", "2d", 0, 0.5, 0.5], ["Te", "4i", 0.2297, 0, 0.6913], ["Te", "8j", 0.2308, 0.333, 0.6914]], "relaxed_in": "r²SCAN+rVV10", "starting_structure": "a calculated one from the Alexandria database"}, "ground_state": {"method": "r²SCAN+rVV10", "program": "our DFT code", "energy_above_hull_meV_per_atom": 2, "magnetic_order_without_4f_moments": "none"}, "notes_on_the_results": {"notes": ["Two bands meet at the valence top, to within 5 meV.", "The remaining notes are on the crystal's structure and ground state.", "The ground state's band edges weren't searched for again with spin–orbit coupling, so its gap with that may be too wide."]}, "run_times": {"this_property": ["Our DFT code, r²SCAN+rVV10 single point with band energies, 6 runs (12 atoms, 3×3×3 k-mesh): from 15 s (bands at 38 k-points) to 60 s (bands at 320 k-points) on 16 vCPUs (Intel Xeon), summing to 3.6 min.", "BoltzTraP2, band interpolation and Boltzmann transport (12 atoms, 6 bands, 778 irreducible k-points): 25 s on 4 vCPUs (Intel Xeon).", "Together these used 59 vCPU-minutes."]}}